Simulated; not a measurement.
{"formula": "In2TiF8", "space_group": "C2/m", "property": "orbital make-up of the electronic states", "method": {"name": "r²SCAN+U+rVV10 (U = 1.4 eV on Ti), with Löwdin's projections of the states", "program": "our DFT code", "known_error": "In our tests on eleven compounds of Cr to Ni, VASP's U, which acts on other orbitals than our DFT code's, gave the d states 1 to 9 points more of the valence edge, in one made the lowest empty state another band's, and moved the d states' centre up by up to 0.4 eV and the anion's p down by up to 0.6 in the five where those were compared, while another choice of orbitals often changes a share by 10 to 60% of itself."}, "notes": ["Our DFT code projects the states on free atoms' orbitals, made orthogonal by Löwdin's method, and our own script averages over energy, so counts and shares are approximate.", "A shell's centre is the mean energy of the middle 80% of its filled states, over all its element's atoms, and its marks are the means around their 10% and 90% points. Its count includes its share of the bonds, so a formally empty shell has one too.", "What a shell has below the lowest energy that is counted, as in the 2s bands of N, O and F, is left out, so its count can be short.", "Energies are from the valence-band top, and states are counted down to −12 eV, or −17 for In 5s. A shell may have gaps between its marks, so its centre is a mean and needn't be a level. Weight in a distant band can pull a mark far out, and the centre too.", "The U lowers the filled states of the shell that it acts on and raises the empty ones, so these figures depend on its size.", "The shares of the highest filled and the lowest empty state are means over any states that are degenerate with them. Those within 0.3 eV can differ, since a flatter band nearby can outweigh that state.", "The rest of the states lies in shells that aren't named, such as most elements' outer s, or in no orbital, as between the atoms. Most metals' empty p shells aren't projected on, so their neighbours' counts and shares take in part of that weight.", "These states are calculated without spin–orbit coupling, which would split In 5p.", "The remaining notes are on the crystal's structure and ground state.", "In our tests on five chlorides and bromides, the gap in r²SCAN with a U was up to 1.5 eV too narrow. We have tested no fluoride, whose gap may be several eV too narrow."], "structure": {"cell": {"a": 10.619, "b": 4.841, "c": 6.518, "beta": 93.16}, "sites": [["In", "4i", 0.1239, 0, 0.4779], ["Ti", "2a", 0, 0, 0], ["F", "4i", 0.1389, 0, 0.8278], ["F", "4i", 0.3133, 0, 0.4585], ["F", "8j", 0.0833, 0.2499, 0.1786]], "relaxed_in": "r²SCAN+U+rVV10 (U = 1.4 eV on Ti)", "starting_structure": "a calculated one from the Alexandria database"}, "values": {"filled_shells": {"In 5s": {"electrons_per_atom": 0.9, "centre_eV": -3.7, "lower_mark_eV": -6.7, "upper_mark_eV": -0.2}, "In 5p": {"electrons_per_atom": 0.7, "centre_eV": -3.77, "lower_mark_eV": -5.8, "upper_mark_eV": -0.3}, "Ti 3d": {"electrons_per_atom": 1.7, "centre_eV": -5.11, "lower_mark_eV": -5.9, "upper_mark_eV": -3.6}, "F 2p": {"electrons_per_atom": 5.5, "centre_eV": -4.05, "lower_mark_eV": -5.6, "upper_mark_eV": -2.8}}, "shares_within_0.3_eV_of_the_valence_band_top_percent": {"F 2p": 37, "In 5s": 35, "In 5p": 22, "Ti 3d": 1, "the rest": 5}, "shares_within_0.3_eV_of_the_conduction_band_bottom_percent": {"Ti 3d": 44, "In 5s": 33, "F 2p": 9, "In 5p": 7, "the rest": 7}, "shares_of_the_highest_filled_state_percent": {"F 2p": 40, "In 5s": 35, "In 5p": 22, "the rest": 4}, "shares_of_the_lowest_empty_state_percent": {"In 5s": 39, "Ti 3d": 37, "In 5p": 8, "F 2p": 8, "the rest": 8}}, "ground_state": {"method": "r²SCAN+U+rVV10", "program": "our DFT code", "energy_above_hull_meV_per_atom": 131, "magnetic_order": "none"}, "run_times": {"this_property": ["Our DFT code, r²SCAN+U+rVV10 single point with density of states (11 atoms, 144 k-points, 1,521-point k-mesh for the density of states): 28 s on 16 vCPUs (AMD EPYC)."]}}